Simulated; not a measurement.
{"formula": "Sc4Co2Pd", "space_group": "R-3m", "property": "magnetic moments under pressure", "method": {"name": "r²SCAN, from cells of slightly less and more volume with the shape and atoms relaxed, at 0 K", "program": "dft", "known_error": "In our tests of r²SCAN on three strongly magnetic metals, the net moment's fall with pressure was within 12% of the measured one in two of them, but three times too small in YFe₂, and in 29 crystals whose d ln m/d ln V was 1 or more, another meta-GGA found no magnetic order in half, and typically differed by a factor of two in the rest."}, "notes": ["The remaining notes are on the crystal's structure and ground state.", "r²SCAN puts the magnetic metals Cr, Fe and Co too low in energy beside many of their compounds, so one that has been made can seem unstable, most of all where that element is among its competing phases."], "caution": "The crystal's structure or ground state is in some doubt; see the notes after the results.", "structure": {"cell": {"a": 4.47, "c": 21.605}, "sites": [["Sc", "6c", 0, 0, 0.1297], ["Sc", "6c", 0, 0, 0.3813], ["Co", "6c", 0, 0, 0.2534], ["Pd", "3a", 0, 0, 0]], "relaxed_in": "r²SCAN", "starting_structure": "a calculated one from the Alexandria database"}, "values": {"log_moment_slope_with_log_volume": 5.36, "hydrostatic_bulk_modulus_GPa": 82.7}, "ground_state": {"method": "r²SCAN", "program": "dft", "energy_above_hull_meV_per_atom": 115, "magnetic_order": "antiferromagnetic"}, "notes_on_the_results": {"notes": ["With 2% less and more volume (steps of 0.02 in ln V), and the shape and atoms relaxed, in the same magnetic order, the pressure changes by +1.72 and −1.59 GPa, which is a bulk modulus of 82.7 GPa. Each 1% of volume changes a by 0.31% and c by 0.37%.", "The integral of the spin density's size, which is 0.50 μB per atom, changes by −11.47% when squeezed and by +9.99% when stretched, so d ln m/d ln V is 5.36.", "The remaining notes are on the crystal's structure and ground state.", "Only some starts reach its moments, and DFT often gives such a metal moments that the real one lacks, so this one's may not be real.", "In its magnetic order, a distortion strains the crystal by up to 0.6% and shifts atoms by up to 0.01 Å, which is averaged out in the structure that is given."]}, "run_times": {"this_property": ["r²SCAN relaxation in a fixed cell, 7 runs (14 atoms, 432 k-points, spin-polarised): from 44 s (2 steps) to 65 s (4 steps) on 16 vCPUs (AMD EPYC), summing to 6.6 min."]}}